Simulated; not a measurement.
{"formula": "Ho2Mn12P7", "space_group": "P-6", "property": "magnetic moments under pressure", "method": {"name": "r²SCAN, from cells of slightly less and more volume with the shape and atoms relaxed, at 0 K", "program": "our DFT code", "known_error": "In our tests of r²SCAN on three strongly magnetic metals, the net moment's fall with pressure was within 12% of the measured one in two of them, but three times too small in YFe₂, and in 29 crystals whose d ln m/d ln V was 1 or more, another meta-GGA found no magnetic order in half, and typically differed by a factor of two in the rest; none of those tests used our PAW files with 4f in the core."}, "notes": ["r²SCAN can give V, Cr or Mn moments that are too large, or that the real metal lacks, and may then make it far too soft. In one test, on ten metals in which a third or more of the atoms were of those elements and had at least 1 μB, three bulk moduli were 24 to 43% below the measured ones, and the rest within 18%.", "The remaining notes are on the crystal's structure and ground state.", "Ho is calculated as trivalent, with its 4f electrons held in the core, so their moment and levels are left out. Its PAW file is pslibrary's, regenerated with an added f projector that was set by agreement with VASP.", "r²SCAN can give a metal moments that are too large, or that the real one lacks, and can choose the wrong order.", "r²SCAN's large moments on Mn made several metals' volumes over 5% too large in our tests."], "caution": "The crystal's structure or ground state is in some doubt; see the notes after the results.", "structure": {"cell": {"a": 9.625, "c": 3.663}, "sites": [["Ho", "1a", 0, 0, 0], ["Ho", "1d", "1/3", "2/3", 0.5], ["Mn", "3j", 0.0987, 0.3821, 0], ["Mn", "3j", 0.3915, 0.2179, 0], ["Mn", "3k", 0.0514, 0.7648, 0.5], ["Mn", "3k", 0.5352, 0.1043, 0.5], ["P", "1e", "2/3", "1/3", 0], ["P", "3j", 0.0838, 0.6209, 0], ["P", "3k", 0.2478, 0.0444, 0.5]], "relaxed_in": "r²SCAN", "starting_structure": "a calculated one from the Materials Project"}, "values": {"log_moment_slope_with_log_volume": 1.32, "hydrostatic_bulk_modulus_GPa": 88.9}, "ground_state": {"method": "r²SCAN", "program": "our DFT code", "energy_above_hull_meV_per_atom": 0, "magnetic_order_without_4f_moments": "antiferromagnetic"}, "notes_on_the_results": {"notes": ["With 2% less and more volume (steps of 0.02 in ln V), and the shape and atoms relaxed, in the same magnetic order, the pressure changes by +1.83 and −1.73 GPa, which is a bulk modulus of 88.9 GPa. Each 1% of volume changes a by 0.32% and c by 0.37%.", "The integral of the spin density's size, which is 1.97 μB per atom, changes by −2.75% when squeezed and by +2.54% when stretched, so d ln m/d ln V is 1.32.", "The remaining notes are on the crystal's structure and ground state.", "A non-collinear magnetic order, of which none was calculated, is likely to be lower.", "In its magnetic order, a distortion strains the crystal by up to 0.3% and shifts atoms by up to 0.04 Å, which is averaged out in the structure that is given."]}, "run_times": {"this_property": ["Our DFT code, r²SCAN relaxation in a fixed cell, 7 runs (42 atoms, 160 k-points, spin-polarised): from 2.2 min (3 steps) to 5.5 min (4 steps) on 16 vCPUs (AMD EPYC), summing to 31 min."]}}